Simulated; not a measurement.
{"formula": "AuZn7", "space_group": "Fm-3m", "property": "orbital make-up of the electronic states", "method": {"name": "r²SCAN, with Löwdin's projections of the states", "program": "our DFT code", "known_error": "In our tests on 61 crystals, our DFT code and VASP agreed within 0.05 eV on a centre and 1 point on a share nine times in ten, but another choice of orbitals often changes a share by 10 to 60% of itself, and typically moves a centre by 0.1 eV, or by 0.3 for an early metal's d and 0.7 for a metal's p."}, "notes": ["Our DFT code projects the states on free atoms' orbitals, made orthogonal by Löwdin's method, and our own script averages over energy, so counts and shares are approximate.", "A shell's centre is the mean energy of the middle 80% of its filled states, over all its element's atoms, and its marks are the means around their 10% and 90% points. Its count includes its share of the bonds, so a formally empty shell has one too.", "In our tests against measurement (in arXiv:1505.05245 and arXiv:2007.11150), r²SCAN put the d states of Zn and Cd 1.6 to 3.2 eV too high.", "Energies are from the Fermi level, and states are counted down to −12 eV, or −17 for Zn 3d. A shell may have gaps between its marks, so its centre is a mean and needn't be a level. Weight in a distant band can pull a mark far out, and the centre too.", "Densities of states are of both spins, and are converged to about 5%, except beside narrow peaks and in dips. Those at the Fermi level are averaged over about 0.1 eV, so beside a steep edge they take in its tail.", "These states are calculated without spin–orbit coupling, which would split Au 5d."], "caution": "Some of these results are doubtful; see the notes after them.", "values": {"filled_shells": {"Au 5d": {"electrons_per_atom": 9.8, "centre_eV": -5.64, "lower_mark_eV": -7.7, "upper_mark_eV": -4.1}, "Zn 3d": {"electrons_per_atom": 10.0, "centre_eV": -8.04, "lower_mark_eV": -8.7, "upper_mark_eV": -7.4}}, "states_at_the_fermi_level_per_eV_per_atom": 0.31, "mean_states_per_eV_per_atom_in_ranges_from_the_fermi_level": {"−1.5 to 0 eV": 0.25, "−0.3 to 0 eV": 0.28, "0 to 0.3 eV": 0.33, "0 to 1.5 eV": 0.29}, "shares_at_the_fermi_level_percent": {"Au 5d": 4, "Zn 3d": 3, "the rest": 93}, "states_at_the_fermi_level_per_eV_per_atom_of_its_element": {"Au 5d": 0.1, "Zn 3d": 0.01}}, "structure": {"cell": {"a": 7.761}, "sites": [["Au", "4a", 0, 0, 0], ["Zn", "4b", 0.5, 0.5, 0.5], ["Zn", "24d", 0, 0.25, 0.25]], "relaxed_in": "r²SCAN", "starting_structure": "a calculated one from the Alexandria database"}, "ground_state": {"method": "r²SCAN", "program": "our DFT code", "energy_above_hull_meV_per_atom": 58, "magnetic_order": "none"}, "notes_on_the_results": {"notes": ["Within 1.5 eV of the Fermi level the density of states, per eV and atom and averaged over about 0.1 eV, is highest (0.35) at +0.25 eV. Within 1.5 eV of the Fermi level it is lowest (0.24) at −0.55 eV.", "The rest of the states lies in shells that aren't named, such as most elements' outer s, or in no orbital, as between the atoms. At the Fermi level it is so large that the named shells are a poor description. Most metals' empty p shells aren't projected on, so their neighbours' counts and shares take in part of that weight."]}, "run_times": {"this_property": ["Our DFT code, r²SCAN single point with density of states (8 atoms, 8×8×8 k-mesh, 15×15×15 k-mesh for the density of states): 24 s on 4 vCPUs (AMD EPYC)."]}}